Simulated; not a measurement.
{"reaction": "[Au(C₂H₇NO)(H₂O)₃]³⁺ ⇌ [Au(C₂H₆NO)(H₂O)₂]²⁺ + H₂O + H⁺", "what": "Loss of a proton from Au(III) with 1 × ethanolamine, at a net charge of +3", "ligand": {"name": "ethanolamine", "as_a_neutral_molecule": "C₂H₇NO", "SMILES_without_its_movable_protons,_and_with_its_donors_numbered": "[NH2:1]CC[O-:2]"}, "about": "An equilibrium in water at 25 °C and infinite dilution, of the sort that decides what wet etches, cleans and polishes dissolve and keep in solution. A complex here has one central atom, and is given in its lowest form found, with whatever number of bound waters that has. Ions and ligands are crossed to fill series, so many of these species would really precipitate, polymerise or react further, or form too slowly to be seen, and none of that is considered.", "series": ["Loss of a proton from M(III) with 1 × ethanolamine, at a net charge of +3", "Loss of a proton from Au(III) with 1 × L, at a net charge of +3", "Loss of a proton from Au(III) with n × ethanolamine, at a net charge of +3", "Loss of a proton from Au(III) with 1 × ethanolamine, at a net charge of q"], "method": {"solvent": "There are two models of the water, both inside a continuum. The fuller one gives each solute 12 explicit outer waters, beyond any that are bound to its centre. The other has no outer waters. The continuum has no hydrogen bonds, and hydrates small or highly charged ions too weakly, so without outer waters a reaction that neutralises charge is often too favourable by many powers of ten.", "structures": "The learned potential OrbMol-v2, with a cheap continuum and corrections from DFT, searched the number of bound waters, the donors, the protons' places, the shape and the conformation. The lowest forms were then relaxed in B3LYP-D4 by PySCF, in C-PCM water with SMD's radii, with def2-SVP on H to F, def2-TZVP on heavier atoms (less the main groups' f functions), and diffuse functions on N, chalcogens and halogens. They were ranked by their free energy in ωB97M-V, the main method, less 8 kJ/mol for each bound water, which is our estimate of its gain from outer waters. The lowest was given outer waters, as were any close second and any likely form with one or two more bound waters, which may last only among outer ones. The lowest of those was then taken, by that method and the potential's vibrations, or by DFT's own where those were in doubt. It's used in every method. The model with no outer waters uses the form from which that cluster was begun, which needn't be its own lowest. Except under its clusters, a species is described below as it is with no outer waters.", "outer_waters": "The learned potential searched about 250 arrangements of the outer waters on that form, and B3LYP-D4 relaxed the whole of the likeliest cluster in which the solute keeps its protons and ligands. Its vibrations are from one-sided differences of DFT's forces, less the potential's estimate of their anharmonic error. A solute X has the chemical potential of X(H₂O)₁₂, less that of (H₂O)₁₂ at a twelfth of the liquid's concentration. One minimum so stands for the liquid's many arrangements. Bound waters may come off as it relaxes, which leaves more than 12 outer ones, and those further ones are subtracted at water's own chemical potential. The solute's conformation isn't searched again among the waters, so it may keep an inner hydrogen bond that they would really open. A free ligand, or an ion with only water's ligands, usually has the mean of two or three independent searches. Any CCSD(T) value with outer waters is ωB97M-V's, plus what CCSD(T) changes in the reaction without them, in which each proton is for this counted as H₃O⁺ less H₂O. There is none if a species has another form among the waters.", "free_energies": "All methods share the terms for nuclear motion: a rigid rotor with B3LYP-D4's unscaled harmonic vibrations, from differences of its forces, with Grimme's free-rotor entropy for modes under about 100 cm⁻¹. Small imaginary wavenumbers, which waters' nearly free turns often give, count as real. The terms include the spin's multiplicity and the symmetry number, which for a complex and its clusters is that of its donors on the nearest ideal polyhedron, halved if it's chiral and its ligand isn't. A linear complex has the whole molecule's, if that is larger. Other forms, conformers and orbital degeneracy aren't counted. Solutes are at 1 mol/L, and water is the pure liquid.", "energies": "Final energies are single points by PySCF, in the def2-TZVPD basis with density fitting, in SMD's continuum of water at 25 °C, with SMD18's radii for Br and I and at least 2 Å for each metal. Elements past Kr have def2's scalar-relativistic core potentials, and there is no other relativity, no spin–orbit coupling and no counterpoise correction. The second continuum is C-PCM, with 1.2 times the van der Waals radii (1.32 Å for H, and at least 2.4 Å for metals) and no surface tensions. The values in a vacuum are on the same structures. There most ions with two or more negative charges don't bind their last electrons, which only the basis holds in. CCSD(T) is a composite estimate of its basis limit in a vacuum, with ωB97M-V's solvation energy added: Hartree–Fock in quadruple zeta, MP2's correlation extrapolated from triple and quadruple zeta (both by PySCF), and Psi4's DLPNO-CCSD(T) less its local MP2 in triple zeta, with its normal cut-offs, but for a tight one on pairs and looser ones on triples. The bases are jun-cc-pV(n+d)Z for H, B to F and Al to Cl, cc-pwCVnZ for the d block, and aug-cc-pwCVnZ less its highest diffuse shell for the heavier p block, with core potentials from Cu on. The d block's outer cores and the heavier p block's d shells are correlated, and other cores are frozen. On 14 small reactions of ours, the local approximation was 0.014 eV (0.6% of their mean size) from canonical CCSD(T) on average, and at most 0.04 eV (3%), and bound every complex a little too weakly.", "water": "With outer waters, a water molecule's chemical potential is the step from (H₂O)₁₂ to (H₂O)₁₃, by the means of about 16 searches of each. Without them, it's that of one molecule in the continuum, at 55.34 mol/L.", "protons": "With outer waters, the proton's chemical potential is calculated, as the step from (H₂O)₁₂ to H⁺(H₂O)₁₂. Without them it isn't calculated: its hydration free energy is −1112.5 kJ/mol, which Tissandier and colleagues derived from measurements (as given by Kelly, Cramer and Truhlar, J. Phys. Chem. B 111, 408).", "properties": "Charges, spins and Wiberg's bond orders are of ωB97M-V's orbitals in SMD, in intrinsic atomic orbitals that are built on the free atoms' Hartree–Fock orbitals. The frontier levels are that calculation's too, where the lowest empty one is often a diffuse state, and the dipole is about the centre of mass.", "tests": "Of 464 species that were searched again with twice the starts, 13 came out over 14 kJ/mol lower with outer waters, which is 2.5 powers of ten in a constant, and 13 as much higher. The largest fall was 25 kJ/mol. Of 925 searches of outer waters on ions that had several, 1 ended over 25 kJ/mol above their middle one, or the lower of two. Such a stray is left out, but wouldn't be noticed in a complex with a ligand, which nearly always has only one. In 189 reactions with no outer waters, ωB97M-V/def2-QZVPPD was 2.9 kJ/mol from the main method on average (4.2% of their free energies' mean size). In 189 reactions with no outer waters, ωB97M-V by Psi4 was 0.9 kJ/mol from the main method on average (1.3% of their free energies' mean size).", "runs": "The runs below include those on rival forms, whose warnings needn't apply to the forms that are used."}, "doubts": ["Some of these results are doubtful; see the notes after them."], "results": [{"model": "with 12 outer waters", "equation": "[Au(C₂H₇NO)(H₂O)₃]³⁺ ⇌ [Au(C₂H₆NO)(H₂O)₂]²⁺ + H₂O + H⁺", "known_error": "Against 183 pKa values of complexes and oxoacids that were measured, or follow from measured constants, ωB97M-V's values with 12 outer waters were 1.6 powers of ten off on average (26% of their mean size), with a mean error of −0.3. The other methods' average misses were: PBE0-D3(BJ) 2.2, r²SCAN-D4 2.6, CCSD(T) 2.1 (on 81). Between like-charged cases that differ only in the ion or the ligand, the 1548 changes were off by 55% of their measured mean size, and 90% of the 1221 of a power of ten or more had the right sign. Within one oxidation state, the 563 changes were off by 80% of their measured mean size, and 85% of the 362 of a power of ten or more had the right sign. The check of ωB97M-V, whose marks were 2 powers of ten, 50% and 85%, was missed. For the 15 with this case's charges, the mean error was −0.6, with a standard deviation of 1.4. Too few have this ion or this ligand to give an error for those.", "scatter": "Independent searches of one solute's outer waters scatter by about 6 kJ/mol, which here is a standard deviation of about 1.4 in the value.", "pKa": {"ωB97M-V": -5.4, "PBE0-D3(BJ)": -6.4, "r²SCAN-D4": -6.3}, "agreement": "The 3 methods agree in sign, and span 1.0, or 19% of ωB97M-V's value. They share the structures and the model of the water, whose errors aren't in that spread."}, {"model": "with no outer waters", "equation": "[Au(C₂H₈NO)(OH)(H₂O)₂]³⁺ ⇌ [Au(C₂H₆NO)(H₂O)₂]²⁺ + H₂O + H⁺", "known_error": "Against 184 pKa values of complexes and oxoacids that were measured, or follow from measured constants, ωB97M-V's values with no outer waters were 3.7 powers of ten off on average (61% of their mean size), with a mean error of −1.6. The other methods' average misses were: PBE0-D3(BJ) 3.7, r²SCAN-D4 3.6, LC-ωPBE-D3(BJ) 3.8, CCSD(T) 4.3 (on 98). Between like-charged cases that differ only in the ion or the ligand, the 1583 changes were off by 91% of their measured mean size, and 87% of the 1256 of a power of ten or more had the right sign. Within one oxidation state, the 564 changes were off by 118% of their measured mean size, and 85% of the 363 of a power of ten or more had the right sign. The check of ωB97M-V, whose marks were 2 powers of ten, 50% and 85%, was missed. For the 15 with this case's charges, the mean error was −6.8, with a standard deviation of 3.8. Too few have this ion or this ligand to give an error for those.", "pKa": {"ωB97M-V": -15.0, "PBE0-D3(BJ)": -11.5, "r²SCAN-D4": -12.5, "LC-ωPBE-D3(BJ)": -11.9, "CCSD(T)": -16.3}, "agreement": "The 5 methods agree in sign, and span 4.8, or 32% of ωB97M-V's value. They share the structures and the model of the water, whose errors aren't in that spread.", "in_another_continuum": {"ωB97M-V in C-PCM": -22.8}}], "free_energy's_parts_kJ_per_mol": {"ωB97M-V energy in a vacuum": 180.8, "ωB97M-V SMD solvation": 922.3, "the protons' cited hydration": -1112.5, "B3LYP-D4 nuclear motion, with spin and symmetry": -76.0, "total with no outer waters": -85.5, "ωB97M-V change to the model with outer waters": 54.9, "total with 12 outer waters": -30.6}, "species": [{"species": "[Au(C₂H₈NO)(OH)(H₂O)₂]³⁺", "spin": "singlet", "spins_tried": ["singlet"], "coordination_number": 4, "shape": "square planar", "opposite_each_other": ["H₂O and OH", "H₂O and amine N of C₂H₈NO"], "bonds_to_the_centre": [{"donor": "amine N of C₂H₈NO", "B3LYP-D4_lengths_Å": [2.031], "ωB97M-V_bond_orders": [0.54]}, {"donor": "OH", "B3LYP-D4_lengths_Å": [1.975], "ωB97M-V_bond_orders": [0.52]}, {"donor": "H₂O", "B3LYP-D4_lengths_Å": [2.05, 2.06], "ωB97M-V_bond_orders": [0.32, 0.3]}], "ωB97M-V_charges_e": {"Au": 1.5, "C₂H₈NO": 1.26, "H₂O, on average": 0.26, "OH": -0.29}, "the_ligands'_movable_protons_are_on": {"alcohol O": 2}, "most_positive_proton": {"on": "O", "ωB97M-V_charge_e": 0.475, "B3LYP-D4_bond_length_Å": 0.979}, "ωB97M-V_levels_eV": {"highest filled": -12.26, "lowest empty": -2.308}, "ωB97M-V_dipole_D": 4.56, "ωB97M-V_SMD_solvation_energy_kJ_per_mol": -1903.7, "CCSD_T1_diagnostic": 0.0141, "B3LYP-D4_zero_point_energy_kJ_per_mol": 466.1, "symmetry_number": 1, "searched": {"relaxations by the learned potential": 176, "constitutions ranked by DFT": 9, "forms that DFT began to relax": 9}, "other_forms": [{"form": "[Au(C₂H₇NO)(H₂O)₃]³⁺", "spin": "singlet", "shape": "square planar", "donors": {"amine N of C₂H₇NO": 1, "H₂O": 3}, "the_ligands'_movable_protons_are_on": {"alcohol O": 1}, "free_energy_above_it_with_no_outer_waters_kJ_per_mol": {"ωB97M-V": 4.2, "PBE0-D3(BJ)": 4.7, "r²SCAN-D4": 5.6, "LC-ωPBE-D3(BJ)": 4.1}}], "B3LYP-D4_harmonic_wavenumbers_cm⁻¹": "121i 59 101 120 137 159 187 201 208 261 304 351 443 467 477 491 524 536 581 692 707 789 840 863 867 892 928 988 1040 1072 1082 1181 1216 1270 1304 1343 1405 1407 1422 1449 1480 1562 1582 1587 1730 3082 3092 3155 3176 3402 3464 3641 3652 3692 3704 3711 3724", "B3LYP-D4_atoms_Å": "Au 0.000 0.000 0.000; N 1.538 -1.078 0.774; C 2.892 -0.456 0.901; C 3.722 -0.488 -0.360; O 3.276 0.537 -1.298; H 1.205 -1.337 1.714; H 1.587 -1.955 0.231; H 2.777 0.561 1.298; H 3.420 -1.061 1.655; H 3.680 -1.469 -0.855; H 4.761 -0.247 -0.102; O -1.561 1.132 -0.725; O 0.924 0.237 -1.729; O -0.935 -0.203 1.813; H 3.845 0.565 -2.090; H -2.438 0.782 -0.468; H -1.554 1.194 -1.702; H 0.760 -0.551 -2.283; H 2.182 0.406 -1.598; H -1.738 -0.761 1.753; H -1.216 0.657 2.187", "its_clusters_with_outer_waters": [{"its_form_in_this_cluster": {"form": "[Au(C₂H₇NO)(H₂O)₃]³⁺", "spin": "singlet", "shape": "square planar", "donors": {"amine N of C₂H₇NO": 1, "H₂O": 3}, "the_ligands'_movable_protons_are_on": {"alcohol O": 1}}, "hydrogen_bonds_given_to_the_outer_waters": 8, "hydrogen_bonds_taken_from_them": 0, "ωB97M-V_charge_on_them_e": 0.88, "B3LYP-D4_bonds_to_the_centre_Å": {"amine N of C₂H₇NO": [2.031], "H₂O": [1.997, 2.017, 2.049]}, "ωB97M-V_chemical_potential_less_that_with_no_outer_waters_kJ_per_mol": -103.4}], "the_first_cluster's_B3LYP-D4_atoms_Å": "Au 0.000 0.000 0.000; N 1.494 -1.112 0.809; C 2.876 -0.551 0.872; C 3.750 -0.955 -0.297; O 3.340 -0.313 -1.509; H 1.175 -1.353 1.768; H 1.462 -2.016 0.270; H 2.820 0.542 0.978; H 3.330 -0.950 1.792; H 3.725 -2.049 -0.427; H 4.784 -0.660 -0.058; O -1.568 1.065 -0.778; O 0.862 -0.076 -1.800; O -0.889 0.067 1.810; H 3.636 -0.858 -2.293; H -2.398 0.448 -0.724; H -1.429 1.254 -1.759; H 0.523 -0.954 -2.272; H 1.894 -0.158 -1.705; H -1.602 -0.672 1.829; H -1.382 0.961 1.902; O -2.618 -1.830 1.665; H -2.056 -2.651 1.619; H -3.221 -1.950 2.415; O 0.737 -2.321 3.295; H 0.207 -1.840 3.951; H 1.461 -2.724 3.800; O -2.174 2.288 1.867; H -1.730 3.030 2.308; H -2.152 2.500 0.918; O -3.491 -0.598 -0.654; H -4.396 -0.212 -0.534; H -3.293 -1.122 0.156; O 3.983 -1.837 -3.586; H 4.585 -1.425 -4.224; H 3.186 -2.089 -4.106; O -2.509 -1.220 -3.238; H -2.192 -0.316 -3.438; H -2.917 -1.130 -2.349; O -0.014 -2.183 -2.843; H -0.957 -1.951 -3.060; H 0.467 -2.375 -3.683; O -5.974 0.472 -0.319; H -5.942 1.357 0.080; H -6.454 0.599 -1.153; O -0.809 -3.809 1.566; H -0.227 -3.414 2.260; H -1.046 -4.692 1.888; O -1.231 1.349 -3.368; H -1.446 2.177 -3.827; H -0.278 1.207 -3.502; O 1.668 -2.611 -4.963; H 1.501 -2.077 -5.757; H 1.724 -3.526 -5.286; O 0.984 -3.503 -0.572; H 0.273 -3.725 0.068; H 0.533 -3.149 -1.368"}, {"species": "[Au(C₂H₆NO)(H₂O)₂]²⁺", "spin": "singlet", "spins_tried": ["singlet"], "coordination_number": 4, "shape": "square planar", "opposite_each_other": ["H₂O and alcohol O of C₂H₆NO", "H₂O and amine N of C₂H₆NO"], "bonds_to_the_centre": [{"donor": "alcohol O of C₂H₆NO", "B3LYP-D4_lengths_Å": [1.953], "ωB97M-V_bond_orders": [0.61]}, {"donor": "amine N of C₂H₆NO", "B3LYP-D4_lengths_Å": [2.022], "ωB97M-V_bond_orders": [0.52]}, {"donor": "H₂O", "B3LYP-D4_lengths_Å": [2.069, 2.084], "ωB97M-V_bond_orders": [0.28, 0.27]}], "ωB97M-V_charges_e": {"Au": 1.45, "C₂H₆NO": 0.08, "H₂O, on average": 0.24}, "most_positive_proton": {"on": "O", "ωB97M-V_charge_e": 0.466, "B3LYP-D4_bond_length_Å": 0.977}, "ωB97M-V_levels_eV": {"highest filled": -10.742, "lowest empty": -1.748}, "ωB97M-V_dipole_D": 8.64, "ωB97M-V_SMD_solvation_energy_kJ_per_mol": -950.6, "CCSD_T1_diagnostic": 0.0153, "B3LYP-D4_zero_point_energy_kJ_per_mol": 374.6, "symmetry_number": 1, "searched": {"relaxations by the learned potential": 176, "constitutions ranked by DFT": 14, "forms that DFT began to relax": 9}, "other_forms": [{"form": "[Au(C₂H₇NO)(OH)(H₂O)₂]²⁺", "spin": "singlet", "shape": "square planar", "donors": {"amine N of C₂H₇NO": 1, "H₂O": 2, "OH": 1}, "the_ligands'_movable_protons_are_on": {"alcohol O": 1}, "free_energy_above_it_with_no_outer_waters_kJ_per_mol": {"ωB97M-V": 11.3, "PBE0-D3(BJ)": 7.5, "r²SCAN-D4": 6.8, "LC-ωPBE-D3(BJ)": 11.6}}, {"form": "[Au(C₂H₇NO)(OH)(H₂O)]²⁺", "spin": "singlet", "shape": "square planar", "donors": {"amine N of C₂H₇NO": 1, "alcohol OH of C₂H₇NO": 1, "OH": 1, "H₂O": 1}, "the_ligands'_movable_protons_are_on": {"alcohol O, bound to the centre": 1}, "free_energy_above_it_with_no_outer_waters_kJ_per_mol": {"ωB97M-V": 5.0, "PBE0-D3(BJ)": 6.0, "r²SCAN-D4": 7.0, "LC-ωPBE-D3(BJ)": 4.3}}], "B3LYP-D4_harmonic_wavenumbers_cm⁻¹": "108 129 147 150 174 189 211 312 337 444 464 513 591 617 663 702 794 861 865 890 900 994 1039 1057 1185 1191 1264 1308 1354 1409 1446 1451 1556 1590 1594 3037 3093 3109 3167 3419 3488 3664 3671 3734 3739", "B3LYP-D4_atoms_Å": "Au 0.000 0.000 0.000; N 0.744 0.638 1.769; C -0.416 0.902 2.690; C -1.491 1.517 1.825; O -1.703 0.658 0.694; H 1.406 -0.045 2.161; H 1.273 1.502 1.576; H -0.076 1.556 3.505; H -0.736 -0.067 3.094; H -1.195 2.527 1.492; H -2.455 1.584 2.355; O -0.916 -0.640 -1.741; O 1.779 -0.767 -0.768; H 2.116 -1.517 -0.240; H -0.362 -0.502 -2.535; H -1.763 -0.181 -1.910; H 2.499 -0.105 -0.791", "forms_compared_with_outer_waters": {"about": "Each is from its own search, and as DFT left it. Their free energies are by ωB97M-V and the learned potential's vibrations, and are unsure by about 10 kJ/mol. ", "forms": [{"form": "[Au(C₂H₆NO)(H₂O)₂]²⁺", "spin": "singlet", "shape": "square planar", "donors": {"amine N of C₂H₆NO": 1, "alcohol O of C₂H₆NO": 1, "H₂O": 2}, "free_energy_kJ_per_mol": 0}, {"form": "[Au(C₂H₇NO)(OH)(H₂O)₂]²⁺", "spin": "singlet", "shape": "square planar", "donors": {"amine N of C₂H₇NO": 1, "H₂O": 2, "OH": 1}, "the_ligands'_movable_protons_are_on": {"alcohol O": 1}, "free_energy_kJ_per_mol": 12}]}, "its_clusters_with_outer_waters": [{"hydrogen_bonds_given_to_the_outer_waters": 6, "hydrogen_bonds_taken_from_them": 1, "ωB97M-V_charge_on_them_e": 0.55, "B3LYP-D4_bonds_to_the_centre_Å": {"alcohol O of C₂H₆NO": [1.974], "amine N of C₂H₆NO": [2.025], "H₂O": [2.045, 2.049]}, "ωB97M-V_chemical_potential_less_that_with_no_outer_waters_kJ_per_mol": -64.6}], "the_first_cluster's_B3LYP-D4_atoms_Å": "Au 0.000 0.000 0.000; N 0.382 -0.034 1.989; C -0.755 0.629 2.702; C -1.244 1.749 1.812; O -1.478 1.209 0.501; H 0.482 -1.019 2.316; H 1.270 0.492 2.121; H -0.401 0.983 3.682; H -1.539 -0.124 2.847; H -0.500 2.562 1.762; H -2.199 2.166 2.169; O -0.486 0.188 -1.982; O 1.527 -1.260 -0.513; H 1.390 -2.193 -0.131; H 0.028 -0.492 -2.550; H -1.462 -0.061 -2.112; H 2.426 -0.916 -0.155; O -1.335 -4.287 -0.535; H -1.504 -5.241 -0.528; H -0.401 -4.177 -0.231; O 1.113 -3.612 0.485; H 1.879 -4.201 0.553; H 0.821 -3.398 1.416; O -1.629 -3.068 -3.010; H -2.181 -2.284 -2.801; H -1.537 -3.540 -2.150; O 0.038 -2.725 2.731; H -0.907 -2.789 2.456; H 0.102 -3.091 3.645; O 0.224 -3.725 5.287; H 0.506 -3.058 5.933; H 0.875 -4.440 5.377; O 1.667 3.190 -0.080; H 2.228 3.912 -0.407; H 0.825 3.617 0.146; O 3.755 -0.335 0.358; H 3.488 0.389 0.981; H 4.238 -0.980 0.898; O 2.697 1.625 1.888; H 3.158 2.124 2.579; H 2.360 2.290 1.235; O -2.461 -2.852 1.519; H -2.151 -3.424 0.773; H -3.135 -3.375 1.980; O -3.578 -0.585 0.328; H -3.217 -1.393 0.760; H -2.892 0.104 0.486; O 0.662 -1.669 -3.363; H 1.311 -1.979 -2.711; H -0.111 -2.292 -3.278; O -2.929 -0.673 -2.262; H -3.562 -0.169 -2.795; H -3.283 -0.681 -1.326"}], "notes_on_the_results": {"doubts": ["[Au(C₂H₈NO)(OH)(H₂O)₂]³⁺: It has an imaginary wavenumber of 121i cm⁻¹, which was counted as real, so it may not be a minimum."]}, "run_times": ["a search by a learned potential (OrbMol-v2, with a cheap continuum), with single points and forces by B3LYP-D4 in C-PCM water in PySCF, 2 runs (23 to 24 atoms): 384 to 919 s each on 8 vCPUs (AMD EPYC).", "relaxation of the likeliest forms by B3LYP-D4 in C-PCM water, in PySCF, 4 runs (17 to 24 atoms): 102 to 444 s each on 8 vCPUs (AMD EPYC, Intel Xeon).", "a search by a learned potential (OrbMol-v2, with a cheap continuum), with single points by B3LYP-D4 in C-PCM water in PySCF (3 atoms): 18 s on 8 vCPUs (AMD EPYC).", "relaxation of the likeliest forms by B3LYP-D4 in C-PCM water, in PySCF (3 atoms): 17 s on 4 vCPUs (AMD EPYC).", "vibrations by B3LYP-D4 in C-PCM water, in PySCF (3 atoms): 5 s on 4 vCPUs (AMD EPYC).", "def2-TZVPD single points in PySCF, in four functionals in SMD water, and in ωB97M-V also in C-PCM and a vacuum, 9 runs (3 to 21 atoms): 11 to 738 s each on 4 vCPUs (AMD EPYC, Intel Xeon).", "vibrations by B3LYP-D4 in C-PCM water, in PySCF, 5 runs (17 to 21 atoms): 211 to 411 s each on 16 vCPUs (AMD EPYC, Intel Xeon).", "a search of outer waters by a learned potential (OrbMol-v2, with a cheap continuum), 4 runs (53 to 57 atoms): 641 to 1,370 s each on 32 vCPUs (AMD EPYC, Intel Xeon).", "relaxation with outer waters by B3LYP-D4 in C-PCM water, in PySCF, 4 runs (53 to 57 atoms): 861 to 1,170 s each on 16 vCPUs (AMD EPYC, Intel Xeon).", "def2-TZVPD single points in PySCF, in three functionals in SMD water, 4 runs (53 to 57 atoms): 1,493 to 2,138 s each on 16 vCPUs (AMD EPYC, Intel Xeon).", "vibrations with outer waters by B3LYP-D4 in C-PCM water, in PySCF, 4 runs (53 to 57 atoms): 1,620 to 2,816 s each on 32 vCPUs (AMD EPYC)."]}